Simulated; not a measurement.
{"formula": "YMnSb3", "space_group": "Pbcm", "property": "magnetic ground state among collinear orders", "method": {"name": "r²SCAN", "program": "dft", "known_error": "On metals of V to Ni other than oxides and halides in our tests, it told rightly whether a magnet has a net moment or is an antiferromagnet in 82 of 96, made strong magnets' net moments 14% too large on average, and gave moments to 13 of 22 that have no magnetic order. Its competing phases and elements may have used any of our builds. Put on one zero, their energies agreed within 0.13 meV per atom in nine of ten, but about one magnetic run in fifty ended in another state."}, "notes": ["The moments are spins alone, and a site's is that within a sphere whose radius is about 0.4 of its atom's shortest bond.", "A label such as Sb2 counts that element's sites, in the structure's order.", "The values with spin–orbit coupling rest on a further run, with no atom moved and the spins started along c. All the others leave it out.", "The polarisation is averaged over about 0.1 eV.", "Moments that are too large can reverse the polarisation's sign, as they do in iron.", "In our tests r²SCAN made most magnetic metals' net moments too large, a few by over half. A weak moment can be several times too large, and even a large one may not be real."], "caution": "Some of these results are doubtful; see the notes after them.", "structure": {"cell": {"a": 12.896, "b": 6.234, "c": 6.084}, "sites": [["Y", "4d", 0.1872, 0.0059, 0.25], ["Mn", "4c", 0.5937, 0.25, 0], ["Sb", "4c", 0.9981, 0.25, 0], ["Sb", "4d", 0.2678, 0.5057, 0.25], ["Sb", "4d", 0.4321, 0.1071, 0.25]], "relaxed_in": "r²SCAN", "starting_structure": "a calculated one from the Alexandria database"}, "values": {"magnetic_order": "ferromagnetic", "kind_of_order_is_decided_in_this_method": false, "net_moment_μB_per_formula_unit": 3.19, "magnetisation_T": 0.3, "site_moments_μB": {"Mn": 3.6, "Sb2": -0.07, "Sb3": -0.18}, "spin_polarisation_at_fermi_level_percent": 0, "with_spin_orbit": {"sizes_of_spin_moments_μB": {"Mn": 3.58, "Sb": {"from": 0.01, "to": 0.19}}, "net_spin_moment_μB_per_formula_unit": 3.12}, "without_it_on_the_same_k_points": {"sizes_of_spin_moments_μB": {"Mn": 3.58, "Sb": {"from": 0.01, "to": 0.19}}, "net_spin_moment_μB_per_formula_unit": 3.1}, "list_of_orders": [{"order": "parallel spins", "energy_meV_per_magnetic_atom": 0}, {"order": "spins opposed in none of the Mn–Mn pairs at 3.03 Å, none at 3.95 Å and all at 10.97 Å", "energy_meV_per_magnetic_atom": 4.4}, {"order": "spins opposed in none of the Mn–Mn pairs at 3.03 Å, 1/4 at 3.95 Å and 3/4 at 10.97 Å", "energy_meV_per_magnetic_atom": 49}, {"order": "spins opposed in half of the Mn–Mn pairs at 3.03 Å, none at 3.95 Å and none at 10.97 Å", "energy_meV_per_magnetic_atom": 94}, {"order": "spins opposed in all of the Mn–Mn pairs at 3.03 Å, all at 3.95 Å and none at 10.97 Å", "energy_meV_per_magnetic_atom": 110}]}, "ground_state": {"method": "r²SCAN", "program": "dft", "energy_above_hull_meV_per_atom": 66}, "notes_on_the_results": {"notes": ["By their coarse meshes of k-points, the list's energies can be several meV off.", "The magnetic order is undecided, since the lowest states are too close to rank with confidence. One of them has opposed spins and no net moment, and the values are for another.", "This is the lowest state found from 17 collinear starts. The list's distances and energies, per Mn, are from rougher runs with fewer k-points, on the structure relaxed from parallel spins. With the two compared states relaxed and with the full k-points, the best other state lies 3.2 meV per Mn higher. The list leaves out further states, from +94 up."]}}